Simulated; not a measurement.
{"formula": "Ba4Ir", "space_group": "Fdd2", "property": "orbital make-up of the electronic states", "method": {"name": "r²SCAN, with Löwdin's projections of the states", "program": "our DFT code", "known_error": "In our tests on 61 crystals, our DFT code and VASP agreed within 0.05 eV on a centre and 1 point on a share nine times in ten, but another choice of orbitals often changes a share by 10 to 60% of itself, and typically moves a centre by 0.1 eV, or by 0.3 for an early metal's d and 0.7 for a metal's p."}, "notes": ["Our DFT code projects the states on free atoms' orbitals, made orthogonal by Löwdin's method, and our own script averages over energy, so counts and shares are approximate.", "A shell's centre is the mean energy of the middle 80% of its filled states, over all its element's atoms, and its marks are the means around their 10% and 90% points. Its count includes its share of the bonds, so a formally empty shell has one too.", "Energies are from the Fermi level, and states are counted down to −12 eV, or −17 for Ba 5p. A shell may have gaps between its marks, so its centre is a mean and needn't be a level. Weight in a distant band can pull a mark far out, and the centre too.", "Densities of states are of both spins, and are converged to about 5%, except beside narrow peaks and in dips. Those at the Fermi level are averaged over about 0.1 eV, so beside a steep edge they take in its tail.", "The rest of the states lies in shells that aren't named, such as most elements' outer s, or in no orbital, as between the atoms. Most metals' empty p shells aren't projected on, so their neighbours' counts and shares take in part of that weight.", "The empty d shell of Ba is projected on for the shares, and not for the counts.", "The d shell of Ba is wide enough to take in part of the neighbours' states, so its weight at the Fermi level can be too high.", "These states are calculated without spin–orbit coupling, which would split Ba 5p and Ir 5d.", "The remaining notes are on the crystal's structure and ground state.", "r²SCAN can give a metal moments that are too large, or that the real one lacks, and can choose the wrong order."], "caution": "The crystal's structure or ground state is in some doubt; see the notes after the results.", "structure": {"cell": {"a": 14.856, "b": 15.127, "c": 9.21}, "sites": [["Ba", "16b", 0.1076, 0.0932, 0], ["Ba", "16b", 0.1084, 0.0978, 0.4707], ["Ir", "8a", 0, 0, 0.2148]], "relaxed_in": "r²SCAN", "starting_structure": "a calculated one from the Open Quantum Materials Database"}, "values": {"filled_shells": {"Ba 5p": {"electrons_per_atom": 6.0, "centre_eV": -14.24, "lower_mark_eV": -14.5, "upper_mark_eV": -14.0}, "Ir 5d": {"electrons_per_atom": 8.8, "centre_eV": -1.95, "lower_mark_eV": -2.2, "upper_mark_eV": -1.6}}, "states_at_the_fermi_level_per_eV_per_atom": 0.56, "mean_states_per_eV_per_atom_in_ranges_from_the_fermi_level": {"−1.5 to 0 eV": 0.66, "−0.3 to 0 eV": 0.74, "0 to 0.3 eV": 0.68, "0 to 1.5 eV": 1.43}, "shares_at_the_fermi_level_percent": {"Ba 5d": 70, "Ir 5d": 4, "the rest": 26}, "states_at_the_fermi_level_per_eV_per_atom_of_its_element": {"Ba 5d": 0.5, "Ir 5d": 0.1}}, "ground_state": {"method": "r²SCAN", "program": "our DFT code", "energy_above_hull_meV_per_atom": 8, "magnetic_order": "ferromagnetic", "kind_of_order_is_decided_in_this_method": false}, "notes_on_the_results": {"notes": ["Within 1.5 eV of the Fermi level the density of states, per eV and atom and averaged over about 0.1 eV, is highest (2.46) at +1.35 eV. Within 1.5 eV of the Fermi level it is lowest (0.33) at −1.30 eV.", "The remaining notes are on the crystal's structure and ground state.", "The crystal lies 8 meV per atom above another structure of this formula, one from OQMD in space group Cmmm.", "The magnetic order is undecided, since a rougher run with opposed spins, which are slight within the atomic spheres, ended near or below parallel spins and wasn't followed up."]}, "run_times": {"this_property": ["Our DFT code, r²SCAN single point with density of states, 2 runs (10 atoms, 5×5×5 k-mesh, 10×10×10 k-mesh for the density of states, spin-polarised): 5.5 to 8.1 min each on 16 vCPUs (Intel Xeon).", "Of these, the runs added for the analysis of the shells (methods run: r²SCAN) used 88 vCPU-minutes.", "Of these, the runs added for the analysis of the Fermi level (methods run: r²SCAN) used 2.1 vCPU-hours.", "A calculation may also rest on runs that weren't added for it."]}}